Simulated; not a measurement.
{"formula": "La3Hf2O4N3", "space_group": "Imm2", "property": "effective masses", "method": {"name": "r²SCAN without spin–orbit coupling or phonons, as the bare bands' conductivity masses, averaged over each edge's carriers at 300 K", "program": "The DFT code and BoltzTraP2 26.3.1", "known_error": "In our tests against HSE06 with spin–orbit coupling, r²SCAN's mean masses were 8% off for the electrons of 12 semiconductors and 13% off for the holes of nine, which were mostly too light."}, "notes": ["A carrier's mass is the harmonic mean over directions.", "The distance to the next band is the least at one k-point, among the states within 0.1 eV of the edge.", "The remaining notes are on the crystal's structure and ground state.", "The gap in r²SCAN is typically 20 to 30% too narrow, by our tests."], "values": {"electron_mass_mₑ": 1.2, "electron_masses_by_direction_mₑ": {"along b": 0.67, "along a": 1.4, "along c": 4.3}, "electron_density_of_states_mass_mₑ": 2.0, "effective_density_of_conduction_states_at_300_K_per_cm3": 7.2e+19, "conduction_bottom_at": "Γ", "distance_to_the_next_conduction_band_eV": 0.31, "hole_mass_mₑ": 0.99, "hole_masses_by_direction_mₑ": {"along a": 0.4, "along c": 3.4, "along b": 4.7}, "hole_density_of_states_mass_mₑ": 1.6, "effective_density_of_valence_states_at_300_K_per_cm3": 4.9e+19, "valence_top_at": "Γ", "distance_to_the_next_valence_band_eV": 0.2}, "structure": {"cell": {"a": 4.254, "b": 20.898, "c": 4.086}, "sites": [["La", "2a", 0, 0, 0], ["La", "4d", 0, 0.1832, 0.1291], ["Hf", "4d", 0, 0.4004, 0.1183], ["O", "4d", 0, 0.2928, 0.1237], ["O", "4d", 0, 0.3851, 0.6286], ["N", "2b", 0, 0.5, 0.1859], ["N", "4d", 0, 0.1034, 0.6531]], "relaxed_in": "r²SCAN", "starting_structure": "a calculated one from the Alexandria database"}, "ground_state": {"method": "r²SCAN", "program": "dft", "energy_above_hull_meV_per_atom": 80, "magnetic_order": "none"}, "run_times": {"this_property": ["r²SCAN single point with band energies (12 atoms, 64 k-points, bands at 66 k-points): 19 s on 4 vCPUs (AMD EPYC).", "r²SCAN single point with band energies, 5 runs (12 atoms, 64 k-points): from 17 s (bands at 197 k-points) to 27 s (bands at 320 k-points) on 16 vCPUs (AMD EPYC), summing to 1.8 min.", "BoltzTraP2, band interpolation and Boltzmann transport (12 atoms, 5 bands, 636 irreducible k-points): 27 s on 4 vCPUs (AMD EPYC).", "Together these used 32 vCPU-minutes."]}}